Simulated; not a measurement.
{"formula": "PdPtAu4", "space_group": "Amm2", "property": "orbital make-up of the electronic states", "method": {"name": "r²SCAN, with Löwdin's projections of the states", "program": "our DFT code", "known_error": "In our tests on 61 crystals, our DFT code and VASP agreed within 0.05 eV on a centre and 1 point on a share nine times in ten, but another choice of orbitals often changes a share by 10 to 60% of itself, and typically moves a centre by 0.1 eV, or by 0.3 for an early metal's d and 0.7 for a metal's p."}, "notes": ["Our DFT code projects the states on free atoms' orbitals, made orthogonal by Löwdin's method, and our own script averages over energy, so counts and shares are approximate.", "A shell's centre is the mean energy of the middle 80% of its filled states, over all its element's atoms, and its marks are the means around their 10% and 90% points. Its count includes its share of the bonds, so a formally empty shell has one too.", "Energies are from the Fermi level, and states are counted down to −12 eV. A shell may have gaps between its marks, so its centre is a mean and needn't be a level. Weight in a distant band can pull a mark far out, and the centre too.", "Densities of states are of both spins, and are converged to about 5%, except beside narrow peaks and in dips. Those at the Fermi level are averaged over about 0.1 eV, so beside a steep edge they take in its tail.", "The rest of the states lies in shells that aren't named, such as most elements' outer s, or in no orbital, as between the atoms. Most metals' empty p shells aren't projected on, so their neighbours' counts and shares take in part of that weight.", "These states are calculated without spin–orbit coupling, which would split Au 5d and Pt 5d."], "values": {"filled_shells": {"Pd 4d": {"electrons_per_atom": 9.5, "centre_eV": -1.98, "lower_mark_eV": -4.7, "upper_mark_eV": -0.7}, "Pt 5d": {"electrons_per_atom": 9.2, "centre_eV": -2.38, "lower_mark_eV": -5.4, "upper_mark_eV": -0.6}, "Au 5d": {"electrons_per_atom": 9.7, "centre_eV": -4.11, "lower_mark_eV": -6.0, "upper_mark_eV": -1.7}}, "states_at_the_fermi_level_per_eV_per_atom": 0.31, "mean_states_per_eV_per_atom_in_ranges_from_the_fermi_level": {"−1.5 to 0 eV": 1.37, "−0.3 to 0 eV": 0.35, "0 to 0.3 eV": 0.31, "0 to 1.5 eV": 0.29}, "shares_at_the_fermi_level_percent": {"Pt 5d": 26, "Au 5d": 20, "Pd 4d": 16, "the rest": 38}, "states_at_the_fermi_level_per_eV_per_atom_of_its_element": {"Pd 4d": 0.31, "Pt 5d": 0.48, "Au 5d": 0.096}}, "structure": {"cell": {"a": 4.807, "b": 2.854, "c": 14.608}, "sites": [["Pd", "2a", 0, 0, 0], ["Pt", "2b", 0.5, 0, 0.2206], ["Au", "2a", 0, 0, 0.3346], ["Au", "2a", 0, 0, 0.6663], ["Au", "2b", 0.5, 0, 0.5548], ["Au", "2b", 0.5, 0, 0.8874]], "relaxed_in": "r²SCAN", "starting_structure": "a calculated one from the Alexandria database"}, "ground_state": {"method": "r²SCAN", "program": "our DFT code", "energy_above_hull_meV_per_atom": 52, "magnetic_order": "none"}, "notes_on_the_results": {"notes": ["Within 1.5 eV of the Fermi level the density of states, per eV and atom and averaged over about 0.1 eV, is highest (2.24) at −0.85 eV. It stays above half of that from −1.58 to −0.58 eV, which reaches beyond those 1.5 eV. Within 1.5 eV of the Fermi level it is lowest (0.24) at the upper end of that range."]}, "run_times": {"this_property": ["Our DFT code, r²SCAN single point with density of states (6 atoms, 1,352 k-points, 7,406-point k-mesh for the density of states): 73 s on 16 vCPUs (AMD EPYC)."]}}